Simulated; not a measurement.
{"formula": "P", "space_group": "Cmce", "property": "point defect", "of": {"defect": "O on P's site"}, "method": {"name": "r²SCAN+rVV10 supercell at one k-point, searched from several starting structures in PBEsol, corrected for its size, and set against HSE06's band edges, with the energies of the states that are stable or nearly so from a larger supercell of 96 atoms", "program": "VASP 6.6.1, with our DFT code for the band edges and the permittivity, and pydefect 0.10.1 for the correction", "known_error": "Twenty donors' levels were 0.15 eV from measured ones on average, but the seven deeper than 0.1 eV were 0.4 off and the worst 1.4; formation energies were 0.5 eV off for Schottky and Frenkel pairs, nearly all in halides, and a like calculation of neutral oxygen vacancies was 0.8 eV off; those tests had no larger supercell and no host whose gap r²SCAN closes."}, "notes": ["Charges from +1 to −1 were calculated, in a supercell of 48 atoms whose images lie 9.9 Å apart. There, at one mean-value k-point, away from Γ, VASP relaxed eight defect structures with PBEsol, and then, with r²SCAN+rVV10, the best at each charge that the defect held. A relaxation stops, often at its first step in the second functional, once it is predicted to gain under 4 meV more in the first or 8 meV in the second, and that gain is counted. One that runs out of steps may have up to 50 meV left. The size correction (after Kumagai and Oba) uses a static permittivity of 7.0 to 13.4 by axis, from our DFT code's perturbation theory with r²SCAN. That functional gives this crystal next to no gap, so the permittivity is a rough one, from a coarse k-mesh that avoids the points of high symmetry, and with the response to a field in HSE06.", "O₂ is taken as no richer than at 1000 K and 1 bar, and all else is at 0 K."], "caution": "Some of these results are doubtful; see the notes after them.", "values": {"host_band_gap_eV": 0.4, "stable_charges": [0, -1], "transition_levels": [{"charges": "0/-1", "above_valence_band_eV": 0.02, "below_conduction_band_eV": 0.38, "kind": "shallow acceptor"}], "formation_energy_with_fermi_level_at_valence_band_top_eV": {"0": 2.25, "-1": 2.27}, "formation_energy_with_fermi_level_in_mid_gap_eV": 2.07, "growth_for_these_energies": {"favours_the_defect": "most", "chemical_potentials_from_elements_at_0_K_eV": {"O": -3.03, "P": 0.0}, "in_equilibrium_with": ["solid P₂O₅ from the Materials Project"]}}, "structure": {"cell": {"a": 3.302, "b": 10.695, "c": 4.467}, "sites": [["P", "8f", 0, 0.0991, 0.0851]], "relaxed_in": "r²SCAN+rVV10", "starting_structure": "a measured one from the Crystallography Open Database"}, "ground_state": {"method": "r²SCAN+rVV10", "program": "our DFT code", "energy_above_hull_meV_per_atom": 0, "magnetic_order": "none"}, "notes_on_the_results": {"notes": ["Aligned by the mean electrostatic potential, HSE06's valence-band top lies 0.24 eV below r²SCAN+rVV10's, and its conduction-band bottom 0.16 eV above r²SCAN+rVV10's, whose gap is 0.00 eV with the supercell's settings. Since its bands meet or nearly do, r²SCAN+rVV10's edges needn't be the same states as HSE06's, so whatever rests on them is rough. Unless it is said below, a deep level stays put while those edges move, so its depth changes by that edge's shift.", "With r²SCAN+rVV10, VASP also relaxed the states that are stable or nearly so in a larger supercell, of 96 atoms whose images lie 13.3 Å apart, and corrected them likewise. That changed their energies by +0.01 eV at 0 and +0.09 eV at −1. The results include those changes, while the structures and any other state's energy are the first cell's. Counting from the valence-band top, the first cell alone gave (0/−1) shallow, about 0.022 eV from the valence-band top by a hydrogen-like model.", "The level (0/−1) is shallow: no deeper state of its hole was found by a search that began in PBEsol, and a hydrogen-like model with a calculated band mass of 0.17 free-electron masses binds it by roughly 0.022 eV.", "At a charge of −1, it has 2 P at 1.67 Å, where P had 3 P at 2.21 to 2.25 Å, and lies 0.7 Å off the site.", "With the Fermi level at the valence-band top, the formation energy is 3.23 eV at a charge of +1. By these runs that charge is never stable, and in a larger cell the defect may not keep it.", "With so narrow a gap in r²SCAN the bands are far from parabolic, so the band mass is rough, and so is a shallow level's depth. Only the nearest neighbours are listed, so longer bonds may be left out.", "The remaining notes are on the crystal's structure and ground state.", "The ground state's bands, in r²SCAN+rVV10, touch or overlap only slightly, and that functional can close a real gap."]}, "run_times": {"this_property": ["Our DFT code, r²SCAN single point, 2 runs (4 atoms): 2 s (144 k-points) and 6 s (2,646 k-points) on 4 vCPUs (AMD EPYC).", "Our DFT code, r²SCAN single point with band energies, 3 runs (4 atoms): from 3 s (576 k-points, bands at 4 k-points) to 6 s (576 k-points, bands at 429 k-points) on 4 vCPUs (AMD EPYC), summing to 12 s.", "Our DFT code, r²SCAN single point with band energies (4 atoms, 576 k-points, bands at 1,475 k-points): 5 s on 16 vCPUs (AMD EPYC).", "Our DFT code, HSE06 single point with band energies, 2 runs (4 atoms, 300 k-points): 18 s (bands at 2 k-points) and 21 s (bands at 4 k-points) on 16 vCPUs (AMD EPYC).", "Our DFT code, r²SCAN DFPT permittivity and Born charges with their ground state, stopped by an error (4 atoms, 135 k-points): 3 s on 16 vCPUs (AMD EPYC).", "Our DFT code, HSE06 DFPT permittivity and Born charges with their ground state (4 atoms, 135 k-points): 2.9 min on 16 vCPUs (AMD EPYC).", "Our DFT code, r²SCAN DFPT Γ-point phonons with their ground state (4 atoms, 135 k-points): 45 s on 4 vCPUs (AMD EPYC).", "pydefect, finite-size charge corrections, 8 runs: 2 s each on 4 vCPUs (AMD EPYC), summing to 16 s.", "Its runs, timed or not, include those on the perfect crystal, and any on an element, but not those behind its hull of competing phases."]}}